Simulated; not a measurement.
{"film": "amorphous InGaZnO₄ of low density (4.75 g/cm³)", "defect": "one added F", "series": "Added F atoms in amorphous InGaZnO₄ of low density (4.75 g/cm³), from site to site", "method": "Plane-wave PAW DFT in our DFT code, at the one k-point (¼, ¼, ¼) and at the film's own fixed lattice. r²SCAN found the structures, with the middle of a smooth cutoff at 330 eV in the searches and then at 540 eV. HSE06, DD-PBE0 and HISS are single points at those structures, at 510 eV. DD-PBE0 has 1/ε∞ = 0.337 of exact exchange, by the film's calculated ε∞, and HISS is a double range-separated hybrid. An even number of electrons was relaxed without spin, and then tested for a lower magnetic state in r²SCAN, but not in the hybrids. \"HSE06, relaxed\" is no single point, but has each structure converged again in HSE06. At each charge DFT relaxed starting structures about the site. Where a first round of those gave a form of the wanted sort, with an even number of electrons, a learned potential proposed more. The lowest form of that sort was taken, which needn't be the lowest in the cell. Where hops were searched, it then settled, step by step, into any lower minimum that it reaches with its charge kept, either over less than 0.2 eV or, if that minimum is no hop away, by a way no higher than its lowest hop. The film wasn't annealed about it. Only the ion F⁻ was searched, between the film's atoms or in the place of an O that it pushes out. The first starts lay within about 3.5 Å of the chosen O, and were followed wherever they relaxed to. A formation energy has the Fermi level at the same method's conduction edge, counts F from ½F₂ at rest, and has Kumagai and Oba's correction for a charge's images. The edges are from a 2×2×2 mesh through Γ. Electrons that spread over more than a quarter of the atoms are the band's, and give no value. Atoms' charges and spins, lengths and harmonic wavenumbers are r²SCAN's, the last with all but the defect's own atoms held. A free energy adds the ideal gases, those atoms' modes and an O₂'s spin states, less the chosen O's three modes for each O of the film that those atoms include or replace, and no other change in the film's vibrations or edges. To see whether the glass itself had relaxed, each of r²SCAN's forms was undone and relaxed, which can miss a gain. A form one hop away wasn't, and may include one. It's the end of a hop that was recorded, and others may end lower. In, Ga and Zn count as bonded to O, F or N within 2.65, 2.35 and 2.5 Å, and to Cl within 0.35 more. Two anions are bonded within 2.1 Å, or 2.3 with Cl. A metal's count of O leaves out an added O₂. Its bond to O is broken or made if it passes that length by 0.15 Å on both sides. Coordinates are in Å from the middle of the defect's anions, or from the O that has most of a lone hole, as are a form's distances to the chosen site and to other forms. The film's change leaves out any atom that is added or taken out, with its bonds.", "film's_making": "The film is modelled by 8 cubic, periodic and stoichiometric cells of 168 atoms, with no surface and no hydrogen of their own. A learned potential cooled each from a melt, at 10 K/ps from 1,900 to 700 K, in a swollen box that it then released, which left it less dense, with wider voids. r²SCAN relaxed the cells to zero pressure, though a cube keeps a shear stress of about 1 GPa, and aged them: it put a vacancy (neutral, and +2) or a proton at each O, or a hydride beside each metal atom, relaxed, undid that and relaxed again, and kept any form that was over 0.04 eV lower with no O–O or metal–metal bond. A wider search can still find lower ones. A sputtered or ALD film isn't made so, and its structure may differ.", "known_errors": "At 30 sites of ten such defects in three compositions, r²SCAN's search was repeated with up to twice the starts and other random shakes. Of their 55 forms, 51 kept their energy within 0.05 eV. The other four differed by 0.3 to 0.5 eV (20 to 35% of r²SCAN's mean gap), two each way, so a search can miss a lower form. In cells four times as large, relaxed again in r²SCAN at the lower cutoff and with no new search, 55 formation energies moved by 0.13 eV, and 39 levels by 0.12 (root mean squares; both about 9% of that gap). Those of charged added O, of two holes and of two trapped electrons moved by up to 0.5. At the same structures, 16 r²SCAN levels differed in VASP by 0.04 eV, and 47 formation energies by 0.08 (root mean squares; 3 and 6% of that gap).", "lab_check": "No energy or level of this defect in an amorphous film was compared with a measurement, so those and their trends with composition are unchecked. In crystals, the enthalpies of making ZnF₂ and GaF₃ from their metals' oxides and F₂, with O₂ given off, were compared with measured ones, at 298 K and with r²SCAN's harmonic modes. HSE06's were 2.5% off (0.05 eV for each F; a root mean square), within our bar of 0.2 eV, r²SCAN's and DD-PBE0's 3%, and HISS's 6%. HSE06's gap of amorphous InGaZnO₄ is 21% under measured ones, and DD-PBE0's and HISS's are 8 to 9% over.", "cell": {"atoms": "In24 Ga24 Zn24 O96", "side_Å": 13.74, "film's_density_g/cm³": 4.75}, "site": "cell 7, site 130, an O that was chosen at random, apart from its cell's others", "cell's_gap_eV": {"r²SCAN": 1.6, "HSE06": 2.69, "DD-PBE0": 4.22, "HISS": 3.55, "HSE06, relaxed": 2.76}, "calculated_static_permittivity_in_the_correction": 8.0, "charges": [{"charge": "−1", "starting_structures": "45", "it_is": "a fluoride ion", "its_anions": [{"atom": "F", "its_metals_(and_how_many_O_each_has)": "In at 2.17 Å (4 O), In at 2.25 Å (5 O)", "Bader_charge_e": -0.8}], "from_the_chosen_site_Å": 3.36, "film's_change": {"furthest_move": "O by 0.70 Å", "move_over_0.5_Å": "1 O", "bonds_made": "1 Zn–O"}, "atoms_within_3.5_Å_xyz": "F 0.00 0.00 0.00; In -1.39 -1.65 0.15; In 1.95 -0.99 0.50; O 0.37 -2.47 0.93; O -2.26 1.85 -0.91; O 2.38 -1.15 -1.56; O 2.91 0.96 0.46; O -2.37 -1.24 -1.56; O -1.85 1.37 2.22; Ga -0.72 2.65 -1.71; O -1.95 -1.67 2.13; O 2.06 -0.52 2.60; Zn -2.42 0.49 -2.32; Ga -2.22 2.47 0.78", "its_own_atoms'_wavenumbers_cm⁻¹": [333, 274, 144], "formation_energy_eV": {"r²SCAN": -3.34, "HSE06": -3.27, "DD-PBE0": -3.95, "HISS": -3.77, "HSE06, relaxed": -3.3}, "of_which_the_images'_correction_in_r²SCAN_eV": 0.17, "to_add_for_a_free_energy_eV": {"against": "1 bar of F₂", "100 °C": 0.31, "250 °C": 0.43}}], "note_on_the_runs": "A run of rough relaxations has up to four, with the time of all and the steps of the longest.", "run_times": ["rough r²SCAN relaxations of a search, in our DFT code, 13 runs (168 to 169 atoms): 93 to 3,309 s each on 4 vCPUs (AMD EPYC, Intel Xeon).", "relaxations with a learned potential, and not DFT (169 atoms): 7 s on one shared H100.", "r²SCAN relaxation and single point, in our DFT code (169 atoms): 284 s on 8 vCPUs (Intel Xeon).", "single points in HSE06, DD-PBE0, HISS, with the search for lower states, in our DFT code (169 atoms): 48 s on one H100.", "HSE06 relaxation and single point, in our DFT code (169 atoms): 25 s on one H100.", "r²SCAN force constants by finite differences, in our DFT code, 2 runs (168 to 169 atoms): 261 to 337 s each on 8 vCPUs (AMD EPYC, Intel Xeon).", "the molecule F₂ in each method, with its modes, in our DFT code (2 atoms): 210 s on 8 vCPUs (Intel Xeon).", "rough r²SCAN relaxations of a search, in our DFT code (168 atoms): 10 s on one H200.", "r²SCAN relaxation and single point, in our DFT code (168 atoms): 15 s on one H100.", "single points in HSE06, DD-PBE0, HISS, with the search for lower states, in our DFT code (168 atoms): 43 s on one H200.", "HSE06 relaxation and single point, in our DFT code (168 atoms): 26 s on one H200.", "single points in r²SCAN, HSE06, DD-PBE0, HISS, with the search for lower states, in our DFT code (168 atoms): 132 s on one H200.", "single points in HSE06, with the search for lower states, in our DFT code (168 atoms): 40 s on one H200."]}